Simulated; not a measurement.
{"film": "amorphous In–Ga–Zn oxide (In:Ga:Zn = 1:4:1)", "defect": "one N in place of an O", "series": "N atoms in place of O in amorphous In–Ga–Zn oxide (In:Ga:Zn = 1:4:1), from site to site", "method": "Plane-wave PAW DFT in our DFT code, at the one k-point (¼, ¼, ¼) and at the film's own fixed lattice. r²SCAN found the structures, with the middle of a smooth cutoff at 330 eV in the searches and then at 540 eV. HSE06, DD-PBE0 and HISS are single points at those structures, at 510 eV. DD-PBE0 has 1/ε∞ = 0.294 of exact exchange, by the film's calculated ε∞, and HISS is a double range-separated hybrid. An even number of electrons was relaxed without spin, and then tested for a lower magnetic state in r²SCAN, but not in the hybrids. \"HSE06, relaxed\" is no single point, but has each structure converged again in HSE06. At each charge DFT relaxed starting structures about the site. Where a first round of those gave a form of the wanted sort, with an even number of electrons, a learned potential proposed more. The lowest form of that sort was taken, which needn't be the lowest in the cell. Where hops were searched, it then settled, step by step, into any lower minimum that it reaches with its charge kept, either over less than 0.2 eV or, if that minimum is no hop away, by a way no higher than its lowest hop. The film wasn't annealed about it. At −1 it's the ion N³⁻ at the chosen O's site, or within 2.5 Å of it. At 0 that N has one hole, and at +1 it's bonded to a neighbouring O, wherever the two then lie. A lone N with two holes, or one that is bonded to several O, wasn't searched. A single hole counts as trapped if two atoms have at least 0.45 of its spin in r²SCAN, by Hirshfeld's moments. r²SCAN tends to spread a hole, and to distort the film too little about it. It may find none where a hybrid would, and the hybrids' single points may bind one too weakly. That, or a missed form, would make the correlation energy U too low. A formation energy has the Fermi level at the same method's conduction edge, counts N from ½N₂ and O from ½O₂ at rest, and has Kumagai and Oba's correction for a charge's images. A level (q/q′) is the Fermi level at which those charges' lowest forms tie. Unless they say otherwise, levels are counted from the same method's conduction edge in the perfect cell, with its atoms at rest, so a positive one is in the band. The valence edge is that cell's highest filled level, and a level under it means that the holes would rather be in the band. Two charges' forms may lie at different places, and what is calculated from both then includes the energy of that move. The edges are from a 2×2×2 mesh through Γ. Electrons that spread over more than a quarter of the atoms are the band's, and give no value. Atoms' charges and spins, lengths and harmonic wavenumbers are r²SCAN's, the last with all but the defect's own atoms held. A free energy adds the ideal gases, those atoms' modes and an O₂'s spin states, less the chosen O's three modes for each O of the film that those atoms include or replace, and no other change in the film's vibrations or edges. To see whether the glass itself had relaxed, each of r²SCAN's forms was undone and relaxed, which can miss a gain. A form one hop away wasn't, and may include one. It's the end of a hop that was recorded, and others may end lower. In, Ga and Zn count as bonded to O, F or N within 2.65, 2.35 and 2.5 Å, and to Cl within 0.35 more. Two anions are bonded within 2.1 Å, or 2.3 with Cl. A metal's count of O leaves out an added O₂. Its bond to O is broken or made if it passes that length by 0.15 Å on both sides. Coordinates are in Å from the middle of the defect's anions, or from the O that has most of a lone hole, as are a form's distances to the chosen site and to other forms. The film's change leaves out any atom that is added or taken out, with its bonds.", "film's_making": "The film is modelled by 8 cubic, periodic and stoichiometric cells of 174 atoms, with no surface and no hydrogen of their own. A learned potential cooled each from a melt, at 10 K/ps from 1,900 to 700 K, at no pressure. r²SCAN relaxed the cells to zero pressure, though a cube keeps a shear stress of about 1 GPa, and aged them: it put a vacancy (neutral, and +2) or a proton at each O, or a hydride beside each metal atom, relaxed, undid that and relaxed again, and kept any form that was over 0.04 eV lower with no O–O or metal–metal bond. A wider search can still find lower ones. A sputtered or ALD film isn't made so, and its structure may differ.", "known_errors": "At 30 sites of ten such defects in three compositions, r²SCAN's search was repeated with up to twice the starts and other random shakes. Of their 55 forms, 51 kept their energy within 0.05 eV. The other four differed by 0.3 to 0.5 eV (20 to 35% of r²SCAN's mean gap), two each way, so a search can miss a lower form. In cells four times as large, relaxed again in r²SCAN at the lower cutoff and with no new search, 55 formation energies moved by 0.13 eV, and 39 levels by 0.12 (root mean squares; both about 9% of that gap). Those of charged added O, of two holes and of two trapped electrons moved by up to 0.5. At the same structures, 16 r²SCAN levels differed in VASP by 0.04 eV, and 47 formation energies by 0.08 (root mean squares; 3 and 6% of that gap). From each method's conduction edge, 27 two-electron levels of added O, and of N, F or Cl in an O's place, lay on average 0.60 eV higher in r²SCAN than in the RPA with G₀W₀'s edge, and 0.42 higher in HSE06 (20 and 14% of G₀W₀'s gap). DD-PBE0's and HISS's differed from the RPA's by 2 and 4% of it (root mean squares).", "lab_check": "No energy or level of this defect in an amorphous film was compared with a measurement, so those and their trends with composition are unchecked. In crystals, the enthalpies of making Zn₃N₂, GaN and InN from their metals' oxides and N₂, with O₂ given off, were compared with measured ones, at 298 K and with r²SCAN's harmonic modes. HSE06's were 8% too low (0.39 eV for each N; a root mean square), which misses our bar of 0.2 eV, DD-PBE0's 8%, r²SCAN's 6% and HISS's 3%. HSE06's changes between metals were off by 22% of the measured changes, within our bar of 50%. In crystalline ZnO, the (0/−1) level's depth under the conduction edge was compared with a measured optical threshold. HSE06's was 45% too shallow (0.95 eV), which misses our bar of 0.3 eV, r²SCAN's 72%, DD-PBE0's 30% and HISS's 27%, though a threshold can overstate a level's depth. There HSE06 puts most of the neutral form's hole on N, as is observed. The level's change between oxides is unchecked. HSE06's gap of amorphous InGaZnO₄ is 21% under measured ones, and DD-PBE0's and HISS's are 8 to 9% over.", "cell": {"atoms": "In12 Ga48 Zn12 O102", "side_Å": 12.82, "film's_density_g/cm³": 5.53}, "site": "cell 2, site 112 (Ga3), an O that was chosen at random, apart from its cell's others", "that_O_in_the_perfect_film": {"its_metals_(and_how_many_O_each_has)": "Ga at 1.83 Å (4 O), Ga at 1.87 Å (5 O), Ga at 1.97 Å (6 O)", "Bader_charge_e": -1.33, "electron's_potential_energy_over_the_mean_at_O_eV": -0.14, "atoms_within_3.5_Å_of_it_xyz": "O 0.00 0.00 0.00; Ga -0.64 -0.57 1.62; Ga 0.95 1.41 -0.78; Ga -1.20 -0.74 -1.38; O -0.76 0.92 -2.22; O -1.58 -2.04 -0.06; O 2.46 0.95 0.36; O 0.31 0.66 2.79; O 0.37 3.00 0.04; O 0.12 -2.03 -2.25; O -2.44 -0.28 1.84; Ga 2.96 -0.92 0.18; Zn -0.20 2.43 1.95; O -3.07 0.12 -0.71; O 2.66 -1.12 -1.62; O -0.40 -2.20 2.47; O 1.74 1.76 -2.43; Zn 2.35 0.93 2.38"}, "cell's_gap_eV": {"r²SCAN": 1.83, "HSE06": 2.99, "DD-PBE0": 4.13, "HISS": 3.94, "HSE06, relaxed": 3.02}, "calculated_static_permittivity_in_the_correction": 11.9, "charges": [{"charge": "+1", "starting_structures": "33, of which 1 shared their charge with a band, or had no bond to hold it", "it_is": "N bonded to an O", "bonds": ["O–N at 1.553 Å"], "its_anions": [{"atom": "O", "its_metals_(and_how_many_O_each_has)": "Ga at 1.84 Å (4 O), Ga at 2.34 Å (4 O), In at 2.57 Å (6 O)", "Bader_charge_e": -0.91}, {"atom": "N", "its_metals_(and_how_many_O_each_has)": "Ga at 1.90 Å (4 O), Ga at 2.12 Å (4 O), Ga at 2.16 Å (5 O)", "Bader_charge_e": -0.92}], "from_the_chosen_site_Å": 1.05, "film's_change": {"furthest_move": "O by 1.15 Å", "move_over_0.5_Å": "2 O, 2 In, 1 Zn and 1 Ga", "bonds_broken": "1 In–O, 2 Ga–O and 2 Zn–O", "bonds_made": "2 In–O, 1 Ga–O and 2 Zn–O"}, "atoms_within_3.5_Å_xyz": "O -0.52 -0.52 -0.24; N 0.52 0.52 0.24; Ga -0.50 0.54 1.84; Ga -0.95 0.16 -1.89; Ga 0.94 2.39 -0.68; Ga 2.64 0.09 0.32; O -0.62 1.98 -1.99; O -0.43 -1.14 2.62; O 0.24 -1.03 -2.73; In 0.09 -2.73 -1.41; O -2.34 0.79 1.90; O 2.71 0.03 -1.56; O 2.40 2.12 0.55; O -3.13 1.17 -0.58; O 0.37 1.83 2.92", "its_own_atoms'_wavenumbers_cm⁻¹": [747, 640, 574, 469, 283, 266], "formation_energy_eV": {"r²SCAN": 6.02, "HSE06": 6.17, "DD-PBE0": 6.7, "HISS": 6.83, "HSE06, relaxed": 6.19}, "of_which_the_images'_correction_in_r²SCAN_eV": 0.07, "to_add_for_a_free_energy_eV": {"against": "1 bar of N₂ and 0.2 bar of O₂"}}, {"charge": "0", "starting_structures": "8, of which 1 shared their charge with a band, or had no bond to hold it", "its_anions": [{"atom": "N", "its_metals_(and_how_many_O_each_has)": "Ga at 1.90 Å (4 O), Ga at 1.98 Å (4 O), Ga at 2.14 Å (5 O)", "Bader_charge_e": -1.21, "spin": 0.69}], "atoms_with_at_least_0.1_of_the_hole's_spin": [{"atom": "N", "its_metals_(and_how_many_O_each_has)": "Ga at 1.90 Å (4 O), Ga at 1.98 Å (4 O), Ga at 2.14 Å (5 O)", "Bader_charge_e": -1.21, "spin": 0.69, "is_the_defect's_own_atom": true}, {"atom": "O", "its_metals_(and_how_many_O_each_has)": "Zn at 1.95 Å (4 O), Ga at 1.97 Å (4 O), Zn at 2.00 Å (5 O), Ga at 2.02 Å (5 O)", "Bader_charge_e": -1.27, "spin": 0.12, "from_the_first_Å": 2.37, "is_the_defect's_own_atom": false}], "from_the_chosen_site_Å": 0.73, "film's_change": {"furthest_move": "Ga by 0.26 Å"}, "atoms_within_3.5_Å_xyz": "N 0.00 0.00 0.00; Ga -1.18 -0.28 1.47; Ga 0.30 1.74 -0.89; Ga 2.06 -0.54 0.04; O 1.85 1.45 0.30; Ga -1.87 -0.46 -1.68; O -2.11 -1.57 -0.22; O -1.39 1.26 -2.16; O -0.32 1.04 2.69; O 2.15 -0.80 -1.82; O -0.50 -1.68 -2.44; O 1.90 -0.71 2.30; Zn 1.72 1.29 2.30; O -1.07 -1.87 2.42; O -0.30 3.33 -0.05; O -2.99 0.09 1.69; Zn -0.89 2.78 1.87; O 1.07 2.12 -2.55", "formation_energy_eV": {"r²SCAN": 4.76, "HSE06": 4.89, "DD-PBE0": 4.93, "HISS": 5.1, "HSE06, relaxed": 4.88}}, {"charge": "−1", "starting_structures": "25", "it_is": "a nitride ion", "its_anions": [{"atom": "N", "its_metals_(and_how_many_O_each_has)": "Ga at 1.89 Å (3 O), Ga at 1.92 Å (3 O), Ga at 1.93 Å (3 O), Ga at 2.19 Å (5 O)", "Bader_charge_e": -1.62}], "from_the_chosen_site_Å": 0.6, "film's_change": {"furthest_move": "Ga by 0.48 Å", "bonds_broken": "2 Ga–O and 1 Zn–O"}, "atoms_within_3.5_Å_xyz": "N 0.00 0.00 0.00; Ga -1.03 -0.25 1.56; Ga -1.26 -0.52 -1.35; Ga 0.52 1.73 -0.67; Ga 2.11 -0.57 0.15; O 2.04 1.45 0.47; O -2.13 -1.76 -0.27; O -1.28 1.15 -2.19; O 2.22 -0.86 -1.71; O -0.19 1.03 2.79; O -0.36 -1.83 -2.42; O 1.97 -0.78 2.35; O -0.95 -1.89 2.44; Zn 1.85 1.20 2.42; O -0.17 3.32 0.09; O -2.87 0.02 1.74; O 1.24 2.06 -2.38; Zn -0.82 2.75 1.96", "its_own_atoms'_wavenumbers_cm⁻¹": [716, 651, 423], "highest_filled_Kohn–Sham_level,_where_it's_over_the_valence_edge_and_lies_at_the_defect,_from_the_conduction_edge_eV": {"HSE06": -2.55, "DD-PBE0": -3.66, "HISS": -3.45, "HSE06, relaxed": -2.62}, "formation_energy_eV": {"r²SCAN": 3.8, "HSE06": 3.54, "DD-PBE0": 3.11, "HISS": 3.33, "HSE06, relaxed": 3.5}, "of_which_the_images'_correction_in_r²SCAN_eV": 0.12, "to_add_for_a_free_energy_eV": {"against": "1 bar of N₂ and 0.2 bar of O₂", "100 °C": -0.05}}], "between_the_charges'_forms_in_r²SCAN_Å": {"+1 and 0": 1.0, "+1 and −1": 1.0, "0 and −1": 0.1}, "levels_from_the_conduction_edge_eV": {"(+1/−1)": {"r²SCAN": -1.11, "HSE06": -1.31, "DD-PBE0": -1.8, "HISS": -1.75, "HSE06, relaxed": -1.34}, "(+1/0)": {"r²SCAN": -1.26, "HSE06": -1.28, "DD-PBE0": -1.77, "HISS": -1.73, "HSE06, relaxed": -1.31}, "(0/−1)": {"r²SCAN": -0.96, "HSE06": -1.35, "DD-PBE0": -1.83, "HISS": -1.77, "HSE06, relaxed": -1.38}}, "those_levels_over_the_valence_edge_eV": {"(+1/−1)": {"r²SCAN": 0.72, "HSE06": 1.67, "DD-PBE0": 2.33, "HISS": 2.19, "HSE06, relaxed": 1.67}, "(+1/0)": {"r²SCAN": 0.57, "HSE06": 1.7, "DD-PBE0": 2.36, "HISS": 2.21, "HSE06, relaxed": 1.71}, "(0/−1)": {"r²SCAN": 0.86, "HSE06": 1.64, "DD-PBE0": 2.3, "HISS": 2.17, "HSE06, relaxed": 1.63}}, "correlation_energy_U,_the_second_electron's_level_less_the_first's_eV": {"r²SCAN": 0.3, "HSE06": -0.06, "DD-PBE0": -0.06, "HISS": -0.04, "HSE06, relaxed": -0.08}, "stablest_of_these_charges_at_the_conduction_edge,_before_any_hop": {"r²SCAN": "−1", "HSE06": "−1", "DD-PBE0": "−1", "HISS": "−1", "HSE06, relaxed": "−1"}, "those_methods_agree_on_it": true, "formation_energy_of_this_site's_bare_vacancy,_before_any_settling_elsewhere,_by_charge_eV": {"+2": {"r²SCAN": 4.69, "HSE06": 4.93, "DD-PBE0": 5.96, "HISS": 6.08, "HSE06, relaxed": 4.99}, "0": {"r²SCAN": 4.41, "HSE06": 4.24, "DD-PBE0": 4.35, "HISS": 4.76, "HSE06, relaxed": 4.24}}, "energy_of_filling_it_from_½N₂,_with_electrons_at_the_conduction_edge_eV": {"from charge 0 to −1": {"r²SCAN": -0.62, "HSE06": -0.7, "DD-PBE0": -1.25, "HISS": -1.43, "HSE06, relaxed": -0.74}, "from charge +2 to −1": {"r²SCAN": -0.89, "HSE06": -1.39, "DD-PBE0": -2.85, "HISS": -2.75, "HSE06, relaxed": -1.5}}, "note_on_the_runs": "A run of rough relaxations has up to four, with the time of all and the steps of the longest.", "run_times": ["rough r²SCAN relaxations of a search, in our DFT code, 33 runs (174 atoms): 90 to 1,904 s each on 4 vCPUs (AMD EPYC, Intel Xeon).", "relaxations with a learned potential, and not DFT, 2 runs (174 atoms): 6 to 7 s each on one shared H100.", "r²SCAN relaxation and single point, in our DFT code, 4 runs (174 atoms): 178 to 260 s each on 8 vCPUs (AMD EPYC).", "single points in HSE06, DD-PBE0, HISS, with the search for lower states, in our DFT code, 4 runs (174 atoms): 39 to 90 s each on one H100.", "HSE06 relaxation and single point, in our DFT code, 4 runs (174 atoms): 23 to 41 s each on one H100.", "r²SCAN force constants by finite differences, in our DFT code, 3 runs (174 atoms): 218 to 782 s each on 8 vCPUs (AMD EPYC, Intel Xeon).", "the molecule N₂ in each method, with its modes, in our DFT code (2 atoms): 301 s on 8 vCPUs (Intel Xeon).", "the molecule O₂ in each method, in our DFT code (2 atoms): 68 s on one H200.", "rough r²SCAN relaxations of a search, in our DFT code (174 atoms): 54 s on 8 vCPUs (AMD EPYC).", "single points in r²SCAN, HSE06, DD-PBE0, HISS, with the search for lower states, in our DFT code (174 atoms): 160 s on one H100.", "single points in HSE06, with the search for lower states, in our DFT code (174 atoms): 41 s on one H100."]}